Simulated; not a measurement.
{"formula": "CsRbHgBr4", "space_group": "P2_1/m", "property": "relaxed structure and formation energy", "method": {"name": "r²SCAN+rVV10", "program": "dft"}, "notes": ["The values with spin–orbit coupling rest on a further run, with no atom moved. All the others leave it out.", "The hull is built from a list of measured and predicted phases of these elements, in the same method. Most of those were relaxed by a learned potential and then loosely by DFT, which in a few left the potential's cell as it was.", "A label such as Br1 counts that element's sites, in the structure's order.", "The formation energy is relative to bcc Cs, bcc Rb, solid Hg and solid Br₂.", "Our list of phases has no other structure of this formula, so none was compared.", "The gap of a halide in r²SCAN+rVV10 is typically 25 to 35% too narrow, by our tests."], "caution": "Some of these results are doubtful; see the notes after them.", "values": {"formation_energy_eV_per_atom": -1.411, "energy_above_hull_meV_per_atom": 7, "cohesive_energy_eV_per_atom": 2.59, "band_gap_eV": 2.66, "gap_is_direct": true, "least_direct_gap_eV": 2.66, "density_g_per_cm3": 4.7, "volume_Å3_per_atom": 37.31, "magnetic_order": "none", "formation_energy_with_spin_orbit_eV_per_atom": -1.411, "band_gap_with_spin_orbit_eV": 2.6, "least_direct_gap_with_spin_orbit_eV": 2.6, "dimensions_of_bonding": 3, "is_polar": false, "nearest_neighbours_Å": {"Hg–Br": 2.58, "Rb–Br": 3.48, "Cs–Br": 3.55}, "neighbours": {"Cs": "8 Br at 3.55 to 3.93 Å [3 more Br at 4.62 to 4.66 Å]", "Rb": "9 Br at 3.48 to 4.04 Å and 2 Hg at 3.83 and 4.00 Å", "Hg": "4 Br (1 at 2.58, 2 at 2.63 and 1 at 2.65 Å) [HgBr₄ tetrahedron, angles 103 to 118°]", "Br1": "1 Hg at 2.58 Å, 1 Rb at 3.48 Å and 3 Cs (1 at 3.62 and 2 at 3.93 Å)", "Br2": "1 Hg at 2.65 Å, 4 Rb (1 at 3.49, 1 at 3.80 and 2 at 4.04 Å) and 1 Cs at 3.55 Å", "Br3": "1 Hg at 2.63 Å, 2 Rb at 3.50 and 3.58 Å and 2 Cs at 3.71 and 3.77 Å"}, "lowest_mixture_of_other_formulas": [{"formula": "CsHgBr3", "space_group": "C2/c", "share_of_atoms": 0.402, "formation_energy_eV_per_atom": -1.186, "structure_is_from": "the Materials Project"}, {"formula": "Rb4HgBr6", "space_group": "R-3c", "share_of_atoms": 0.393, "formation_energy_eV_per_atom": -1.616, "structure_is_by_analogy": true}, {"formula": "Cs7Hg3Br13", "space_group": "I4/mcm", "share_of_atoms": 0.205, "formation_energy_eV_per_atom": -1.494, "structure_is_by_analogy": true}], "energy_above_that_mixture_meV_per_atom": 7}, "structure": {"cell": {"a": 7.048, "b": 7.673, "c": 10.414, "beta": 111.94}, "sites": [["Cs", "2e", 0.2076, 0.25, 0.4144], ["Rb", "2e", 0.3057, 0.25, 0.9628], ["Hg", "2e", 0.6949, 0.25, 0.7863], ["Br", "2e", 0.9167, 0.25, 0.6369], ["Br", "2e", 0.8821, 0.25, 0.059], ["Br", "4f", 0.4447, 0.519, 0.7305]], "relaxed_in": "r²SCAN+rVV10", "before_relaxation": {"source": "a calculated one from the Alexandria database", "space_group": "P2_1/m", "cell": {"a": 8.032, "b": 7.889, "c": 10.031, "beta": 108.16}, "sites": [["Cs", "2e", 0.2371, 0.25, 0.4352], ["Rb", "2e", 0.2756, 0.25, 0.9445], ["Hg", "2e", 0.7255, 0.25, 0.8096], ["Br", "2e", 0.9157, 0.25, 0.6339], ["Br", "2e", 0.9174, 0.25, 0.0778], ["Br", "4f", 0.4962, 0.5088, 0.7524]]}}, "notes_on_the_results": {"notes": ["A learned potential took the relaxation's first steps, and DFT finished it. Its relaxation looked for no distortion of lower symmetry, except any that an order of spins or orbitals brings. A separate calculation of its harmonic phonons, in the same method, gave an imaginary mode. That may mean that the crystal would distort at 0 K. These values are for the structure as given.", "No moments survive from a start with parallel spins.", "The band gap is direct, at Γ."], "on_the_method": {"known_error": "On compounds with a large volume per atom in our tests, it missed measured formation enthalpies by 0.06 eV per atom and volumes by 1.7% on average. Its competing phases and elements may have used any of our builds. Put on one zero, their energies agreed within 0.13 meV per atom in nine of ten, but about one magnetic run in fifty ended in another state."}}, "run_times": {"relaxation_and_ground_state": ["The learned potential PET-MAD, first guess at the structure, which DFT may not use (14 atoms): 11 s on 4 vCPUs (Intel Xeon).", "r²SCAN+rVV10 single point (14 atoms, 3×3×3 k-mesh, spin-polarised): 7 s on 16 vCPUs (AMD EPYC).", "r²SCAN+rVV10 single point (14 atoms, 12 k-points): 10 s on 4 vCPUs (Intel Xeon).", "r²SCAN+rVV10 relaxation, 3 runs (14 atoms): from 8 s (24 k-points, 3 steps) to 21 s (72 k-points, 2 steps) on 16 vCPUs, summing to 47 s.", "r²SCAN+rVV10 single point with band energies (14 atoms, 24 k-points, bands at 55 k-points): 12 s on 16 vCPUs (AMD EPYC).", "r²SCAN+rVV10 single point with band energies (14 atoms, 24 k-points, bands at 5 k-points): 18 s on 4 vCPUs (Intel Xeon).", "r²SCAN+rVV10+SOC single point with band energies (14 atoms, 12 k-points, bands at 12 k-points): 8 s on 16 vCPUs (AMD EPYC).", "Together these used 22 vCPU-minutes."]}}